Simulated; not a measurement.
{"formula": "Ni2Ta11Se8", "space_group": "Pnnm", "property": "magnetic ground state among collinear orders", "method": {"name": "r²SCAN", "program": "dft", "known_error": "On metals of V to Ni other than oxides and halides in our tests, it told rightly whether a magnet has a net moment or is an antiferromagnet in 82 of 96, made strong magnets' net moments 14% too large on average, and gave moments to 13 of 22 that have no magnetic order. Its competing phases and elements may have used any of our builds. Put on one zero, their energies agreed within 0.13 meV per atom in nine of ten, but about one magnetic run in fifty ended in another state."}, "notes": ["The moments are spins alone, and a site's is that within a sphere whose radius is about 0.4 of its atom's shortest bond.", "A label such as Ta3 counts that element's sites, in the structure's order.", "The values with spin–orbit coupling rest on a further run, with no atom moved and the spins started along c. All the others leave it out.", "Moments that are too large can reverse the polarisation's sign, as they do in iron.", "In our tests r²SCAN made most magnetic metals' net moments too large, a few by over half. A weak moment can be several times too large, and even a large one may not be real."], "caution": "Some of these results are doubtful; see the notes after them.", "values": {"magnetic_order": "ferromagnetic", "kind_of_order_is_decided_in_this_method": false, "net_moment_μB_per_formula_unit": 0.97, "magnetisation_T": 0.028, "site_moments_μB": {"Ni": 0.13, "Ta3": 0.04, "Ta4": 0.09, "Ta6": 0.04}, "spin_polarisation_at_fermi_level_percent": -4, "with_spin_orbit": {"net_spin_moment_μB_per_formula_unit": 0.34}, "without_it_on_the_same_k_points": {"net_spin_moment_μB_per_formula_unit": 0.32}, "list_of_orders": [{"order": "parallel spins", "energy_meV_per_magnetic_atom": 0}, {"order": "no moments", "energy_meV_per_magnetic_atom": 3.0}]}, "structure": {"cell": {"a": 12.049, "b": 19.534, "c": 3.44}, "sites": [["Ni", "4g", 0.0911, 0.1294, 0], ["Ta", "2a", 0, 0, 0], ["Ta", "4g", 0.0555, 0.7589, 0], ["Ta", "4g", 0.3221, 0.5515, 0], ["Ta", "4g", 0.3227, 0.1452, 0], ["Ta", "4g", 0.3474, 0.7123, 0], ["Ta", "4g", 0.4362, 0.3849, 0], ["Se", "4g", 0.1112, 0.5543, 0], ["Se", "4g", 0.2068, 0.9454, 0], ["Se", "4g", 0.2825, 0.2858, 0], ["Se", "4g", 0.4624, 0.8242, 0]], "relaxed_in": "r²SCAN", "starting_structure": "a measured one from the Crystallography Open Database"}, "ground_state": {"method": "r²SCAN", "program": "dft", "energy_above_hull_meV_per_atom": 8}, "notes_on_the_results": {"notes": ["By their coarse meshes of k-points, the list's energies can be several meV off.", "The polarisation is averaged over about 0.1 eV, and is negative since it favours the minority spin.", "The magnetic order is undecided, since the lowest states are too close to rank with confidence. One of them has no moments, and the values are for another. DFT often gives a metal weak moments that the real one lacks, so this one's may not be real.", "No state is clearly lower than this one, of those found from ten collinear starts. The list's distances and energies, per magnetic atom, are from rougher runs with fewer k-points, on the structure relaxed from parallel spins. With the full k-points, and relaxed only where that promised a gain, the best other state lies 2.1 meV per magnetic atom higher. One rougher run, whose opposed spins are slight within the atomic spheres, ended 0.2 meV per magnetic atom above parallel spins, and isn't counted among the other states. The atoms that count as magnetic here are all of the Ni and 2/11 of the Ta.", "Its states at the Fermi level have no value with spin–orbit coupling, since the ground state and the further runs with it and without it don't all have the same net moment, which may or may not be the coupling's doing."]}}